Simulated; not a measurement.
{"subject": "A step of wet etching: the Si–N bond of Si(OH)₃–NHSiH₃, attacked in water by H₃PO₄, with 2 further water molecules", "context": "The cluster is a free molecule that stands for one site of silicon nitride, with no lattice to hold it. The etchant is met in hot phosphoric acid. Clusters and etchants are crossed systematically, so this needn't be a workable etch, and one step's rate isn't a film's etch rate.", "cluster_smiles": "O[Si:1](O)(O)[NH:2][SiH3]", "etchant_smiles": "[OH:3]P(O)(O)=O", "numbered_atoms": "1 is the centre, 2 leaves it, and 3 or an atom like it attacks. Protons on N, O, S and halogens are free to move, so the names are of the starting forms.", "total_charge": 0, "method": {"search": "A learned potential (OrbMol-v2), with a correction for the solvent that we fitted to DFT, searched at random for the complexes, intermediates and saddles, with protons passing directly or by way of the other molecules. It kept only paths on which the named etchant breaks the named bond, though a water may bind the centre too, and which leave the cluster's other bonds whole. So an attack by another of the molecules, on another bond or on a capping group may be faster. Most of that search ran on a quicker network that we taught to copy the potential, which then refined the lowest. All structures are closed shells, so no path by way of radicals, or of the solid's own electrons and holes, was searched.", "structures_and_vibrations": "B3LYP-D4 in PySCF, in a C-PCM continuum of water with SMD's radii (but at least 2 Å for metals), then converged the lowest candidates, followed each saddle downhill to both its ends by relaxations in short steps, and gave the vibrations, by differences of its forces. Its basis is def2-SVP on H to F, and def2-TZVP on heavier atoms without the main groups' f functions, with diffuse functions on N, chalcogens and halogens. Every structure, vibration and energy here is from DFT or beyond. ", "energies": "Final energies are single points by PySCF, in the def2-TZVPD basis with density fitting, in SMD's continuum of water at 25 °C, with SMD18's radii for Br and I and at least 2 Å for each metal. Elements past Kr have def2's scalar-relativistic core potentials, and there is no other relativity, no spin–orbit coupling and no counterpoise correction. The second continuum is C-PCM, with 1.2 times the van der Waals radii (1.32 Å for H, and at least 2.4 Å for metals) and no surface tensions. The values in a vacuum are on the same structures. There most ions with two or more negative charges don't bind their last electrons, which only the basis holds in. CCSD(T) is a composite estimate of its basis limit in a vacuum, with ωB97M-V's solvation energy added: Hartree–Fock in quadruple zeta, MP2's correlation extrapolated from triple and quadruple zeta (both by PySCF), and Psi4's DLPNO-CCSD(T) less its local MP2 in triple zeta, with its normal cut-offs, but for a tight one on pairs and looser ones on triples. The bases are jun-cc-pV(n+d)Z for H, B to F and Al to Cl, cc-pwCVnZ for the d block, and aug-cc-pwCVnZ less its highest diffuse shell for the heavier p block, with core potentials from Cu on. The d block's outer cores and the heavier p block's d shells are correlated, and other cores are frozen. On 14 small reactions of ours, the local approximation was 0.014 eV (0.6% of their mean size) from canonical CCSD(T) on average, and at most 0.04 eV (3%), and bound every complex a little too weakly.", "charges_and_bond_orders": "Charges, Wiberg's bond orders (both in intrinsic atomic orbitals) and frontier levels are ωB97M-V's in SMD. Atoms are numbered by their lines in that point's own structure, and angles are in degrees.", "free_energies": "A free energy adds to each method's energy the zero-point and thermal terms of a rigid rotor and harmonic oscillator, with Grimme's free-rotor entropy for soft modes, at 1 mol/L. Each state is the lowest arrangement that was found for it, with no symmetry number or entropy of conformers, so values are for one bond. Changes of conformer and of hydrogen bonds, the moves of protons away from an intermediate's centre or within the reactants' and products' complexes, and a metal's uptake of water are all taken to be fast.", "barriers_and_rates": "The barrier is the largest rise in free energy along the path, from the separate reactants, their complex, or any intermediate that is reached before that rise's top. B3LYP-D4, with estimated thermal terms, judges which minima off the path are so reached. But where such a minimum seemed deep enough to raise the barrier, and its way in lay within about 30 kJ/mol of that top, ωB97M-V at 25 °C settles it for all methods. Every method's barrier is along the path that is lowest by ωB97M-V, which needn't be its own lowest. Rates are Eyring's, with no tunnelling or recrossing. The continuum is that of pure water at 25 °C at every temperature, which is a rough stand-in for a hot or concentrated bath, and its own entropy is counted in the energy. Bringing molecules together costs a gas's entropy here, so a barrier from the separate reactants probably grows too fast with temperature, by roughly 15 kJ/mol in 100 K, and these rates give no reliable activation energy."}, "known_errors": "These calculations missed their check against measurements, in every method. On 31 measured rates of molecules in water, ωB97M-V's barriers are 13 kJ/mol (17%) off on average, which is over a hundredfold in rate. It orders 49 of 53 clearly different pairs of molecules' rates rightly, but its differences are about as far off as the measured ones are large. Against 19 etch rates of Si, Ge and their compounds, each taken as one site's barrier, it's 27 kJ/mol (30%) off, and orders only 16 of 21 clear pairs rightly, so it doesn't predict selectivities. Its 22 activation energies are 30 kJ/mol (51%) too low on average. No molecule tested an oxidation, fluoride's attack on Si, or any bond of Si or Ge but Si–O, and nothing tested HfO₂, ZrO₂, a low-k film or any III–V compound but AlN. For Si–N bonds, ωB97M-V's barriers are 38 kJ/mol (40%) too low on average against six etch rates of silicon nitride, and they wrongly make it faster than silica in dilute HF. In our own tests, three new searches in place of the one, with an earlier and less thorough way of following them up, moved 102 barriers by 4 kJ/mol (6%) on average, 13 of them by over 10, and by at most 26. Converging and vibrating the structures again in a triple-zeta basis on every atom moved 21 smaller cases' barriers by 1.2 kJ/mol (1.4%) on average, and by at most 4. The forces leave out the grid's response. Adding it, on a finer grid, moved 34 structures' free energies by 0.3 kJ/mol on average (0.4% of a typical barrier), and by at most 3.", "separate_reactants": {"about": "The zero of every level is the cluster alone at 1 mol/L, and the etchant together with its waters at 1 mol/L, each in the continuum. The etchant's waters are arranged as in a further search, for forms with fewer hydrogen bonds, whose softer vibrations lower the free energy. ", "cluster": {"centre": "Si2", "centre's_charge": 1.91, "centre's_neighbours": [{"atoms": "Si2–N5", "group": "NH(Si), which leaves", "length_ang": 1.702, "bond_order": 0.78, "charge": -1.22, "hydrogen_bonds_accepted": 0}, {"atoms": "Si2–O1", "group": "OH", "length_ang": 1.643, "bond_order": 0.74, "charge": -0.91, "hydrogen_bonds_accepted": 0, "angle_from_the_leaving_atom": 114}, {"atoms": "Si2–O3", "group": "OH", "length_ang": 1.643, "bond_order": 0.74, "charge": -0.91, "hydrogen_bonds_accepted": 0, "angle_from_the_leaving_atom": 103}, {"atoms": "Si2–O4", "group": "OH", "length_ang": 1.643, "bond_order": 0.74, "charge": -0.91, "hydrogen_bonds_accepted": 0, "angle_from_the_leaving_atom": 115}], "highest_filled_eV": -9.897, "lowest_empty_eV": 0.642}, "etchant_with_its_waters": {"molecules": "H₃PO₄ + 2 H₂O", "highest_filled_eV": -11.094}}, "mechanism": "associative: the centre takes a new group, and the bond breaks afterwards", "lowest_path_found": [{"point": "the reactants' complex", "molecules": "Si₂H₈NO₃⁺ + H₂PO₄⁻ + 2 H₂O", "free_energy_at_25_C_kJ_per_mol": {"ωB97M-V": 27.1, "PBE0-D3(BJ)": 14.0, "r²SCAN-D4": 14.2, "LC-ωPBE-D3(BJ)": 22.9, "ωB97M-V in C-PCM": 27.2}, "energy_without_thermal_terms_by_ωB97M-V_kJ_per_mol": -52.3, "centre": "Si2", "centre's_charge": 1.93, "centre's_neighbours": [{"atoms": "Si2–N5", "group": "NH₂(Si), which leaves", "length_ang": 1.834, "bond_order": 0.53, "charge": -0.98, "hydrogen_bonds_accepted": 0}, {"atoms": "Si2–O1", "group": "OH", "length_ang": 1.621, "bond_order": 0.79, "charge": -0.9, "hydrogen_bonds_accepted": 0, "angle_from_the_leaving_atom": 109}, {"atoms": "Si2–O3", "group": "OH", "length_ang": 1.609, "bond_order": 0.82, "charge": -0.92, "hydrogen_bonds_accepted": 0, "angle_from_the_leaving_atom": 106}, {"atoms": "Si2–O4", "group": "OH", "length_ang": 1.608, "bond_order": 0.82, "charge": -0.94, "hydrogen_bonds_accepted": 0, "angle_from_the_leaving_atom": 104}]}, {"point": "saddle 1", "what": "Between the two ends of its descents, Si2–O11 forms.", "unstable_mode_per_cm": "38i", "that_mode_mostly_changes": ["Si2–O11"], "free_energy_at_25_C_kJ_per_mol": {"ωB97M-V": 41.2, "PBE0-D3(BJ)": 38.8, "r²SCAN-D4": 33.9, "LC-ωPBE-D3(BJ)": 42.6, "ωB97M-V in C-PCM": 40.9}, "energy_without_thermal_terms_by_ωB97M-V_kJ_per_mol": -41.5, "centre": "Si2", "centre's_charge": 1.89, "centre's_neighbours": [{"atoms": "Si2–N5", "group": "NH₂(Si), which leaves", "length_ang": 1.85, "bond_order": 0.54, "charge": -0.94, "hydrogen_bonds_accepted": 0}, {"atoms": "Si2–O1", "group": "OH", "length_ang": 1.613, "bond_order": 0.8, "charge": -0.92, "hydrogen_bonds_accepted": 0, "angle_from_the_leaving_atom": 98}, {"atoms": "Si2–O3", "group": "OH", "length_ang": 1.615, "bond_order": 0.81, "charge": -0.93, "hydrogen_bonds_accepted": 0, "angle_from_the_leaving_atom": 99}, {"atoms": "Si2–O4", "group": "OH", "length_ang": 1.631, "bond_order": 0.77, "charge": -0.91, "hydrogen_bonds_accepted": 0, "angle_from_the_leaving_atom": 99}, {"atoms": "Si2–O11", "group": "O(P)", "length_ang": 2.701, "bond_order": 0.1, "charge": -1.04, "hydrogen_bonds_accepted": 1, "angle_from_the_leaving_atom": 172}]}, {"point": "intermediate 1", "what": "an adduct", "molecules": "Si₂H₁₀PNO₇ + 2 H₂O", "free_energy_at_25_C_kJ_per_mol": {"ωB97M-V": 3.7, "PBE0-D3(BJ)": 4.6, "r²SCAN-D4": 1.7, "LC-ωPBE-D3(BJ)": 2.9, "ωB97M-V in C-PCM": 8.2}, "energy_without_thermal_terms_by_ωB97M-V_kJ_per_mol": -82.3, "centre": "Si2", "centre's_charge": 1.85, "centre's_neighbours": [{"atoms": "Si2–N5", "group": "NH₂(Si), which leaves", "length_ang": 1.987, "bond_order": 0.4, "charge": -0.94, "hydrogen_bonds_accepted": 0}, {"atoms": "Si2–O1", "group": "OH", "length_ang": 1.665, "bond_order": 0.71, "charge": -0.9, "hydrogen_bonds_accepted": 0, "angle_from_the_leaving_atom": 85}, {"atoms": "Si2–O3", "group": "OH", "length_ang": 1.664, "bond_order": 0.7, "charge": -0.91, "hydrogen_bonds_accepted": 1, "angle_from_the_leaving_atom": 87}, {"atoms": "Si2–O4", "group": "OH", "length_ang": 1.662, "bond_order": 0.72, "charge": -0.92, "hydrogen_bonds_accepted": 0, "angle_from_the_leaving_atom": 86}, {"atoms": "Si2–O10", "group": "O(P)", "length_ang": 1.79, "bond_order": 0.52, "charge": -0.98, "hydrogen_bonds_accepted": 0, "angle_from_the_leaving_atom": 178}]}, {"point": "saddle 2", "what": "Between the two ends of its descents, Si2–N5 breaks.", "unstable_mode_per_cm": "143i", "that_mode_mostly_changes": ["Si2–N5"], "free_energy_at_25_C_kJ_per_mol": {"ωB97M-V": 18.5, "PBE0-D3(BJ)": 20.0, "r²SCAN-D4": 15.9, "LC-ωPBE-D3(BJ)": 22.9, "ωB97M-V in C-PCM": 19.4}, "energy_without_thermal_terms_by_ωB97M-V_kJ_per_mol": -58.5, "centre": "Si2", "centre's_charge": 1.91, "centre's_neighbours": [{"atoms": "Si2–N5", "group": "NH₂(Si), which leaves", "length_ang": 2.541, "bond_order": 0.17, "charge": -0.99, "hydrogen_bonds_accepted": 0}, {"atoms": "Si2–O1", "group": "OH", "length_ang": 1.643, "bond_order": 0.74, "charge": -0.91, "hydrogen_bonds_accepted": 0, "angle_from_the_leaving_atom": 78}, {"atoms": "Si2–O3", "group": "OH", "length_ang": 1.629, "bond_order": 0.77, "charge": -0.91, "hydrogen_bonds_accepted": 0, "angle_from_the_leaving_atom": 80}, {"atoms": "Si2–O4", "group": "OH", "length_ang": 1.649, "bond_order": 0.72, "charge": -0.87, "hydrogen_bonds_accepted": 1, "angle_from_the_leaving_atom": 82}, {"atoms": "Si2–O10", "group": "O(P)", "length_ang": 1.696, "bond_order": 0.61, "charge": -0.98, "hydrogen_bonds_accepted": 0, "angle_from_the_leaving_atom": 176}]}, {"point": "the products' complex", "molecules": "SiH₄PO₇⁻ + SiH₆N⁺ + 2 H₂O", "free_energy_at_25_C_kJ_per_mol": {"ωB97M-V": -33.1, "PBE0-D3(BJ)": -40.3, "r²SCAN-D4": -41.7, "LC-ωPBE-D3(BJ)": -34.9, "ωB97M-V in C-PCM": -31.3}, "energy_without_thermal_terms_by_ωB97M-V_kJ_per_mol": -113.7, "centre": "Si2", "centre's_charge": 1.94, "centre's_neighbours": [{"atoms": "Si2–N5", "group": "NH₃(Si), which leaves", "length_ang": 4.326, "bond_order": 0, "charge": -0.8, "hydrogen_bonds_accepted": 0}, {"atoms": "Si2–O1", "group": "OH", "length_ang": 1.627, "bond_order": 0.77, "charge": -0.93, "hydrogen_bonds_accepted": 0}, {"atoms": "Si2–O3", "group": "OH", "length_ang": 1.622, "bond_order": 0.79, "charge": -0.94, "hydrogen_bonds_accepted": 0}, {"atoms": "Si2–O4", "group": "OH", "length_ang": 1.629, "bond_order": 0.76, "charge": -0.91, "hydrogen_bonds_accepted": 0}, {"atoms": "Si2–O10", "group": "O(P)", "length_ang": 1.656, "bond_order": 0.66, "charge": -0.99, "hydrogen_bonds_accepted": 0}]}], "barrier": {"at_25_C_kJ_per_mol": {"ωB97M-V": 41.2, "PBE0-D3(BJ)": 38.8, "r²SCAN-D4": 33.9, "LC-ωPBE-D3(BJ)": 42.6, "ωB97M-V in C-PCM": 40.9}, "range_over_the_methods_kJ_per_mol": 8.7, "that_range_as_percent_of_ωB97M-V's_barrier": 21, "by_ωB97M-V_it_runs": "from the separate reactants to saddle 1", "its_parts_by_ωB97M-V_kJ_per_mol": {"energy_in_a_vacuum": -47.8, "the_continuum": 6.3, "zero_point_energy": 19.5, "thermal_enthalpy": -7.3, "minus_T_times_entropy": 70.3}, "the_same_rise_by_the_structures'_B3LYP-D4_kJ_per_mol": 33.8}, "rates": [{"celsius": 25, "barrier_by_ωB97M-V_kJ_per_mol": 41.2, "log10_of_the_rate_per_second_with_1_mol_per_L_of_etchant": {"ωB97M-V": 5.6, "PBE0-D3(BJ)": 6.0, "r²SCAN-D4": 6.9, "LC-ωPBE-D3(BJ)": 5.3, "ωB97M-V in C-PCM": 5.6}, "log10_of_the_dilute_rate_constant_from_the_separate_reactants_by_ωB97M-V_L_per_mol_s": 5.6}, {"celsius": 80, "barrier_by_ωB97M-V_kJ_per_mol": 53.8, "log10_of_the_rate_per_second_with_1_mol_per_L_of_etchant": {"ωB97M-V": 4.9, "PBE0-D3(BJ)": 5.3, "r²SCAN-D4": 6.0, "LC-ωPBE-D3(BJ)": 4.7, "ωB97M-V in C-PCM": 5.0}}, {"celsius": 160, "barrier_by_ωB97M-V_kJ_per_mol": 72.1, "log10_of_the_rate_per_second_with_1_mol_per_L_of_etchant": {"ωB97M-V": 4.3, "PBE0-D3(BJ)": 4.5, "r²SCAN-D4": 5.1, "LC-ωPBE-D3(BJ)": 4.1, "ωB97M-V in C-PCM": 4.3}}], "net_reaction": {"about": "That bond's reaction with the neutral reagent, between separate molecules in the continuum with no explicit water, each at 1 mol/L but for water, which is pure. Against eight measured equilibria, ωB97M-V's net reactions are 28 kJ/mol (109%) too favourable for the four in which HF replaces a borate's OH, and 6 (47%) off on average for the rest.", "smiles": "O=P(O)(O)O + O[Si](O)(O)N[SiH3] >> N[SiH3] + O=P(O)(O)O[Si](O)(O)O", "free_energy_at_25_C_kJ_per_mol": {"ωB97M-V": -30.0, "PBE0-D3(BJ)": -28.2, "r²SCAN-D4": -32.0, "LC-ωPBE-D3(BJ)": -28.0, "CCSD(T)": -30.6, "ωB97M-V in C-PCM": -35.9}, "energy_without_thermal_terms_by_ωB97M-V_kJ_per_mol": -33.7}, "other_saddles_or_held_points": {"about": "These are the structures' own B3LYP-D4 energies, with no thermal terms, above the reactants' complex. None is on the paths above.", "list": [{"between": ["the reactants' complex", "an adduct"], "is_a_saddle": true, "energy_kJ_per_mol": 43.2, "changing_bonds_ang": ["Si–O 2.19"]}, {"between": ["intermediate 1", "an adduct"], "is_a_saddle": true, "energy_kJ_per_mol": 43.2, "changing_bonds_ang": ["Si–O 1.95", "O–H 1.15", "O–H 1.62", "O–H 1.27"]}]}, "starts_in_the_search": 10247, "series": ["Si–NHSiH₃, with NH₂ or OH on the centre, in which what changes is the number of OH groups on the centre", "Si–NHSiH₃, with OH or F on the centre, in which what changes is the number of F groups on the centre", "Si(OH)–NHSiH₃, with OH or NHSiH₃ on the centre, in which what changes is the number of NHSiH₃ groups on the centre", "Si(OH)₃ bound to N, in which what changes is the group that leaves", "Si(OH)₃ bound to SiH₃ through a bridge, in which what changes is the bridge", "Si(OH)₃–NHSiH₃ with each etchant"], "structures_ang": {"the separate cluster": ["O 0.000 -0.064 -2.437", "Si -0.489 0.270 -0.905", "O 0.130 1.678 -0.326", "O -2.114 0.338 -1.137", "N 0.019 -0.865 0.258", "Si 0.918 -0.615 1.723", "H 0.947 -0.204 -2.588", "H -0.049 2.507 -0.793", "H -2.675 0.465 -0.358", "H -0.240 -1.836 0.075", "H 2.266 -0.049 1.460", "H 1.068 -1.937 2.377", "H 0.219 0.311 2.650"], "the reactants' complex": ["O 2.903 -1.501 1.972", "Si 1.782 -0.632 1.187", "O 2.562 0.192 0.046", "O 0.833 0.161 2.214", "N 0.648 -1.778 0.314", "Si -0.405 -2.915 1.294", "O -1.331 1.245 1.335", "P -1.884 0.920 -0.024", "O -1.034 0.004 -0.883", "O -3.324 0.263 0.227", "O -2.256 2.232 -0.835", "O -0.163 3.524 -1.763", "O 1.138 1.112 -2.002", "H 2.712 -1.870 2.848", "H 2.083 0.569 -0.747", "H -0.019 0.608 1.887", "H -0.015 -1.154 -0.242", "H -0.909 -3.924 0.344", "H -1.476 -2.074 1.854", "H 0.458 -3.501 2.337", "H -0.335 3.952 -2.616", "H 0.289 0.667 -1.738", "H 1.176 -2.313 -0.392", "H -1.469 2.751 -1.199", "H 0.425 2.758 -1.967", "H -3.768 -0.049 -0.580", "H 1.376 0.753 -2.871"], "saddle 1": ["O 0.958 0.783 -0.417", "Si 0.401 -0.520 -1.187", "O 0.760 -1.964 -0.559", "O -1.003 -0.381 -2.006", "N 1.570 -0.513 -2.620", "Si 3.331 -0.076 -2.285", "O -0.258 -2.361 1.834", "P -1.265 -1.251 1.944", "O -0.834 -0.176 3.039", "O -2.575 -1.911 2.593", "O -1.581 -0.544 0.648", "O -2.497 1.993 0.546", "O -0.086 2.011 1.721", "H 0.565 1.206 0.391", "H 0.417 -2.200 0.355", "H -1.783 -0.432 -1.426", "H 1.208 0.130 -3.342", "H 3.372 1.391 -2.182", "H 4.084 -0.581 -3.448", "H 3.698 -0.765 -1.036", "H -2.292 1.022 0.578", "H -0.491 0.675 2.640", "H 1.534 -1.439 -3.073", "H -3.281 2.108 1.103", "H 0.332 2.807 2.083", "H -3.307 -1.286 2.735", "H -0.976 2.273 1.369"], "intermediate 1": ["O 1.447 1.196 -0.546", "Si -0.199 1.125 -0.311", "O -0.937 -0.356 -0.487", "O -1.116 2.509 -0.227", "N -0.321 1.310 -2.285", "Si 0.802 0.297 -3.272", "O 1.812 -0.534 1.997", "P 0.656 0.344 2.634", "O -0.370 -0.645 3.320", "O -0.105 1.029 1.475", "O 1.232 1.267 3.637", "O 1.024 -2.287 0.198", "O -2.194 -1.579 1.647", "H 2.015 1.014 0.217", "H -1.404 -0.729 0.294", "H -1.295 2.811 0.675", "H -0.170 2.301 -2.512", "H 1.019 -0.990 -2.591", "H 0.146 0.076 -4.581", "H 2.052 1.058 -3.450", "H 1.534 -1.245 1.335", "H -1.064 -1.039 2.714", "H -1.297 1.130 -2.546", "H 0.357 -1.746 -0.279", "H 1.714 -2.475 -0.457", "H -2.237 -2.544 1.546", "H -3.100 -1.299 1.857"], "saddle 2": ["O -1.594 1.661 0.288", "Si -0.226 0.778 0.070", "O -0.330 -0.628 -0.746", "O 1.172 1.624 -0.149", "N -0.699 1.640 -2.273", "Si -1.922 0.638 -3.044", "O 2.012 -1.268 1.820", "P 0.797 -0.679 2.630", "O -0.139 -1.920 2.867", "O 0.035 0.299 1.676", "O 1.150 -0.036 3.914", "O -1.096 -2.898 0.606", "O 3.535 0.570 0.810", "H -1.912 1.698 1.204", "H -0.603 -1.439 -0.257", "H 1.296 2.090 -0.988", "H 0.162 1.680 -2.826", "H -2.590 1.360 -4.161", "H -1.256 -0.561 -3.596", "H -2.959 0.265 -2.059", "H 2.676 -0.578 1.473", "H -0.513 -2.344 2.037", "H -0.995 2.606 -2.114", "H -2.052 -3.070 0.596", "H -0.681 -3.720 0.297", "H 3.945 1.139 1.480", "H 2.785 1.094 0.443"], "the products' complex": ["O 0.381 -1.566 -0.910", "Si 0.706 -1.701 0.678", "O 2.279 -1.853 1.044", "O 0.013 -3.061 1.247", "N -2.178 0.894 -1.236", "Si -3.012 -0.734 -1.173", "O 0.405 1.544 3.032", "P 0.076 1.198 1.503", "O -1.313 1.693 1.248", "O 0.066 -0.399 1.478", "O 1.178 1.690 0.599", "O 3.596 0.473 0.808", "O 0.607 0.908 -1.944", "H 0.531 -0.704 -1.376", "H 2.851 -1.041 0.956", "H -0.913 -3.239 1.024", "H -1.245 0.867 -1.703", "H -2.660 -1.438 -2.418", "H -4.453 -0.427 -1.087", "H -2.517 -1.408 0.037", "H 1.314 1.327 3.304", "H 1.196 1.174 -2.665", "H -1.967 1.269 -0.268", "H 4.078 0.559 -0.028", "H -2.732 1.606 -1.730", "H 2.779 1.023 0.699", "H 0.933 1.347 -1.119"]}, "run_times": ["search by a learned potential (OrbMol-v2) plus a model of solvation (27 atoms): 738 s on 32 vCPUs (AMD EPYC).", "convergence of saddles, with the descents to their ends, by B3LYP-D4 in C-PCM water, in PySCF, 4 runs (27 atoms): 662 to 846 s each on 16 vCPUs (AMD EPYC).", "relaxation of the lowest candidates by B3LYP-D4 in C-PCM water, in PySCF, 3 runs (27 atoms): 481 to 541 s each on 16 vCPUs (AMD EPYC).", "vibrations by B3LYP-D4 in C-PCM water, in PySCF, 5 runs (27 atoms): 557 to 795 s each on 32 vCPUs (AMD EPYC, Intel Xeon).", "def2-TZVPD single points in PySCF, in four functionals in SMD water, and in ωB97M-V also in C-PCM and a vacuum, 7 runs (27 atoms): 486 to 1,152 s each on 8 vCPUs (AMD EPYC, Intel Xeon).", "search by a learned potential (OrbMol-v2) plus a model of solvation, 3 runs (13 to 14 atoms): 157 to 445 s each on 16 vCPUs (AMD EPYC).", "relaxation of the lowest candidates by B3LYP-D4 in C-PCM water, in PySCF, 4 runs (7 to 14 atoms): 19 to 172 s each on 4 vCPUs (AMD EPYC).", "vibrations by B3LYP-D4 in C-PCM water, in PySCF, 3 runs (7 to 13 atoms): 32 to 272 s each on 4 vCPUs (AMD EPYC).", "vibrations by B3LYP-D4 in C-PCM water, in PySCF, 2 runs (14 atoms): 88 to 196 s each on 16 vCPUs (AMD EPYC).", "search by a learned potential (OrbMol-v2) plus a model of solvation, 2 runs (7 to 8 atoms): 22 to 161 s each on 4 vCPUs (AMD EPYC).", "relaxation of the lowest candidates by B3LYP-D4 in C-PCM water, in PySCF (14 atoms): 173 s on 8 vCPUs (Intel Xeon).", "def2-TZVPD single points in PySCF, in four functionals in SMD water, and in ωB97M-V also in C-PCM and a vacuum, 5 runs (7 to 14 atoms): 45 to 249 s each on 4 vCPUs (AMD EPYC, Intel Xeon)."]}